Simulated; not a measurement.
{"formula": "Sr6AlSb2", "space_group": "P-62m", "property": "magnetic ground state among collinear orders", "method": {"name": "r²SCAN+rVV10", "program": "dft", "known_error": "On metals with no moment on V to Ni or in an f shell in our tests, it told rightly whether a magnet has a net moment or is an antiferromagnet in 4 of 7, gave moments to 7 of 18 that have no magnetic order, and made weak magnets' moments several times too large. Its competing phases and elements may have used any of our builds. Put on one zero, their energies agreed within 0.13 meV per atom in nine of ten, but about one magnetic run in fifty ended in another state."}, "notes": ["The moments are spins alone, and a site's is that within a sphere whose radius is about 0.4 of its atom's shortest bond.", "A label such as Sr1 counts that element's sites, in the structure's order.", "The values with spin–orbit coupling rest on a further run, with no atom moved and the spins started along c. All the others leave it out.", "The polarisation is averaged over about 0.1 eV."], "caution": "Some of these results are doubtful; see the notes after them.", "values": {"magnetic_order": "ferromagnetic", "kind_of_order_is_decided_in_this_method": false, "net_moment_μB_per_formula_unit": 0.99, "magnetisation_T": 0.034, "site_moments_μB": {"Sr1": 0.07, "Sr2": 0.04, "Al": -0.08}, "spin_polarisation_at_fermi_level_percent": 96, "with_spin_orbit": {"net_spin_moment_μB_per_formula_unit": 0.98}, "without_it_on_the_same_k_points": {"net_spin_moment_μB_per_formula_unit": 0.98}, "list_of_orders": [{"order": "parallel spins", "energy_meV_per_magnetic_atom": 0}, {"order": "no moments", "energy_meV_per_magnetic_atom": 17.1}]}, "structure": {"cell": {"a": 8.71, "c": 5.119}, "sites": [["Sr", "3f", 0.4125, 0, 0], ["Sr", "3g", 0.7463, 0, 0.5], ["Al", "1a", 0, 0, 0], ["Sb", "2d", "1/3", "2/3", 0.5]], "relaxed_in": "r²SCAN+rVV10", "starting_structure": "a calculated one from the Alexandria database"}, "ground_state": {"method": "r²SCAN+rVV10", "program": "dft", "energy_above_hull_meV_per_atom": 42}, "notes_on_the_results": {"notes": ["By their coarse meshes of k-points, the list's energies can be several meV off.", "The magnetic order is undecided, since a rougher run with opposed spins, which are slight within the atomic spheres, ended near or below parallel spins and wasn't followed up. The values are for the lowest of the other states. DFT often gives a metal weak moments that the real one lacks, so this one's may not be real.", "No state is clearly lower than this one, of those found from five collinear starts. The list's distances and energies, per Sr or Al atom, are from rougher runs with fewer k-points, on the structure relaxed from parallel spins. With the two compared states relaxed and with the full k-points, the best other state lies 15.8 meV per Sr or Al atom higher. One rougher run, whose opposed spins are slight within the atomic spheres, ended 4.0 meV per Sr or Al atom above parallel spins, and isn't counted among the other states. So parallel spins may lead by less or not at all.", "It isn't a half-metal: the minority spin has a gap of 0.26 eV, but the Fermi level lies 0.05 eV above it."]}}